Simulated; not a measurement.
{"formula": "Hf3TiSi4", "space_group": "Pm", "property": "optical response and colour of a metal", "method": {"name": "r²SCAN", "program": "dft", "known_error": "In our tests on 21 metals, its reflectance near 633 nm missed the measured one by 4 percentage points in the median, but by 19 to 28 in copper, TiN and AuAl₂, and in an earlier test by 38 in VN."}, "notes": ["The spectrum is that of independent particles, without local fields or spin–orbit coupling. The free electrons' damping isn't calculated, but taken as 0.1 eV. The transitions between bands are smeared by 0.1 eV, and their lifetimes, which would smooth peaks and dips, are left out.", "A reflectance is a flat surface's at normal incidence, and the colour is that of its mirror reflection in daylight. They and ε are means over polarisations. The film is free-standing and has that mean ε, and the sunlight is AM1.5G. The sphere is far smaller than the wavelength, and a value for a range is a mean over photon energy.", "The lowest plasmon is taken as the first energy at which ε₁ rises through zero with an ε₂ under 2, or under 5 if that zero is sharp. The strongest peak of energy loss can lie far higher. Over 8 eV ε₁ often grazes zero, so the plasmon can be many eV wide, and another zero could have counted. Its energy hasn't been tested against measurement."], "structure": {"cell": {"a": 5.18, "b": 3.734, "c": 6.791, "beta": 90.43}, "sites": [["Hf", "1a", 0, 0, 0], ["Hf", "1a", 0.2456, 0, 0.4992], ["Hf", "1b", 0.499, 0.5, 0.8507], ["Ti", "1b", 0.7484, 0.5, 0.3504], ["Si", "1a", 0.5194, 0, 0.1404], ["Si", "1a", 0.7334, 0, 0.6218], ["Si", "1b", 0.0082, 0.5, 0.7144], ["Si", "1b", 0.2336, 0.5, 0.2207]], "relaxed_in": "r²SCAN", "starting_structure": "a calculated one from the Open Quantum Materials Database"}, "values": {"unscreened_plasma_energy_of_free_electrons_eV": 2.73, "least_unscreened_plasma_energy_over_polarisations_eV": 2.67, "polarisation_of_plasmon_and_onset": "none, as they are those of the mean ε", "lowest_plasmon_eV": 18.93, "interband_onset_eV": null, "reflectance_percent": {"450 nm": 44, "550 nm": 47, "633 nm": 52, "650 nm": 53}, "permittivity_at_633_nm": {"ε1": 0.92, "ε2": 19}, "interband_ε2": {"0.5 eV": 67, "0.75 eV": 48, "1 eV": 39, "1.25 eV": 32, "1.5 eV": 26, "2 eV": 18, "3 eV": 14, "5 eV": 13}, "colour_CIELAB": {"L*": 75, "a*": 2, "b*": 4, "C*": 4}, "sunlight_absorbed_by_an_opaque_piece_percent": 45, "daylight_through_a_10_nm_film_percent": 27, "width_of_hyperbolic_range_eV": 0.0, "absorption_of_a_small_sphere_in_water_um2_per_um3": {"400 to 700 nm": 14, "700 to 1350 nm": 4.9}, "mean_interband_ε2_from_800_to_2500_nm": 41}, "ground_state": {"method": "r²SCAN", "program": "dft", "energy_above_hull_meV_per_atom": 15, "magnetic_order": "none"}, "notes_on_the_results": {"notes": ["The free electrons' plasma energy is 2.73 eV (2.8 along b, 2.7 at 11° from c and 2.7 at 12° from a). The mean ε₁ first rises through zero at 0.36 eV, but with an ε₂ of 87 that is too damped to count as a plasmon. The lowest zero that is sharp, or has little loss, is the plasmon at 18.93 eV.", "The mean ε₂ of the transitions between bands is already over 1 at 0.3 eV, the lowest energy that is looked at, so no onset is given. A clear window, in which it stays under 1 just above the plasmon, is looked for only where the plasmon lies under 5 eV.", "The absorption of a small sphere of it in water has no strong, clear peak between 0.5 and 5 eV, but rises to 38 μm² per μm³ by 5 eV. The sphere's plasmon needs ε₁ near −3.5 and a small ε₂.", "From 5.01 eV to 5.77 eV, ε₁ is negative for one polarisation and positive for another, and that is the widest of several such stretches. But to count as hyperbolic it has to be larger in size than ε₂ in both, and no such range is 0.05 eV wide. Within that stretch it comes nearest at 5.60 eV, where ε is −1.0 + 12i along b and 1.0 + 12i at 16° from a."]}, "run_times": {"this_property": ["r²SCAN single point with independent-particle optics (8 atoms, 420 k-points, 210-point k-mesh for the optics, 115 bands, k·p interpolation between the k-points): 2.2 min on 4 vCPUs (AMD EPYC)."]}}